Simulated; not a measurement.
{"formula": "Ru5Ir3", "space_group": "Pmm2", "property": "Mössbauer parameters", "of": {"nucleus": "193Ir"}, "method": {"name": "r²SCAN", "program": "dft", "known_error": "These runs use's own PAW data, which differ from the ground state's."}, "notes": ["Spin–orbit coupling is left out, which can move the gradients at and beside Ir. In our tests it moved some heavy elements' by next to nothing, and Bi's in Bi₂Se₃ by over half."], "caution": "Some of these results are doubtful; see the notes after them.", "values": {"sites": {"Ir1": {"isomer_shift_mm_per_s": 0.42, "quadrupole_splitting_mm_per_s": 0.22, "Vzz_1e21_V_per_m2": 1.41, "asymmetry": 0.36, "Vzz_axis": "along c"}, "Ir2": {"isomer_shift_mm_per_s": 0.37, "quadrupole_splitting_mm_per_s": 0.12, "Vzz_1e21_V_per_m2": 0.76, "asymmetry": 0.45, "Vzz_axis": "along c"}, "Ir3": {"isomer_shift_mm_per_s": 0.58, "quadrupole_splitting_mm_per_s": -0.32, "Vzz_1e21_V_per_m2": -2.02, "asymmetry": 0.34, "Vzz_axis": "along b"}}, "mean_isomer_shift_mm_per_s": 0.46}, "structure": {"cell": {"a": 2.718, "b": 4.298, "c": 9.425}, "sites": [["Ru", "1a", 0, 0, 0], ["Ru", "1a", 0, 0, 0.4924], ["Ru", "1b", 0, 0.5, 0.165], ["Ru", "1c", 0.5, 0, 0.2476], ["Ru", "1d", 0.5, 0.5, 0.41], ["Ir", "1b", 0, 0.5, 0.6605], ["Ir", "1c", 0.5, 0, 0.7458], ["Ir", "1d", 0.5, 0.5, 0.9167]], "relaxed_in": "r²SCAN", "starting_structure": "a calculated one from the Alexandria database"}, "ground_state": {"method": "r²SCAN", "program": "dft", "energy_above_hull_meV_per_atom": 31, "magnetic_order": "none"}, "notes_on_the_results": {"notes": ["The parameters are for atoms at rest. Velocities are for the γ ray of 73 keV. The splitting has the sign of eQVzz, for the ground level's tabulated quadrupole moment Q of +751 mb (Stone, IAEA, INDC(NDS)-0833, 2021). A site's number counts its element's sites in the structure's order.", "At Ir1, a coarser mesh of k-points changes the quadrupole splitting by 0.03 mm/s.", "At Ir2, a coarser mesh of k-points changes the quadrupole splitting by 0.02 mm/s.", "By Löwdin's projections in the DFT code, Ir1's d orbitals hold 7.84 electrons, and dxy + dx²−y² − (dxz + dyz)/2 − dz² is −0.06, with z along the axis of Vzz; Ir2's d orbitals hold 7.85 electrons, and dxy + dx²−y² − (dxz + dyz)/2 − dz² is −0.06, with z along the axis of Vzz; Ir3's d orbitals hold 7.83 electrons, and dxy + dx²−y² − (dxz + dyz)/2 − dz² is +0.05, with z along the axis of Vzz. These counts move charge from anions to cations, so they compare only between sites with like neighbours, and to about 0.03 electron. A positive imbalance makes Vzz more positive, but uneven p orbitals, which aren't counted, often outweigh it.", "The isomer shift is against Ir metal, from the density at the nucleus by a straight line that is fitted to the measured shifts of 7 sites. So few sites make the known error itself unsure, and five of them are complex ions, which we calculated in salts of our own choice."]}, "run_times": {"this_property": ["r²SCAN single point with electric field gradients (8 atoms, 3,528 k-points): 80 s on 4 vCPUs (Intel Xeon).", "r²SCAN single point with electric field gradients on a coarser k-mesh as a check (8 atoms, 1,650 k-points): 2.2 min on 4 vCPUs (Intel Xeon).", "r²SCAN single point (8 atoms, 792 k-points): 40 s on 4 vCPUs (AMD EPYC).", "Together these used 17 vCPU-minutes."]}}